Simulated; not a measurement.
{"formula": "NaMnSb", "space_group": "P4/nmm", "property": "band gap", "method": {"name": "HSE06, without phonons or spin–orbit coupling, but for the values that name the coupling", "program": "dft", "known_error": "We have no test on such magnets, and in our tests on 44 magnetic insulators of 3d metals HSE06 missed the measured gap by 0.7 eV on average."}, "notes": ["HSE06's band edges were sought on its k-mesh, at points where the ground state's bands lie at or near their edges, and where its own levels pointed to a narrower gap. So a place that symmetry doesn't fix is usually taken from those bands, and is only rough.", "That is with the moments along c, and is only an estimate, since a magnet's band edges may be other states in the two methods.", "Coordinates of k are in the reciprocal axes of the conventional cell.", "The remaining notes are on the crystal's structure and ground state.", "r²SCAN can choose the wrong magnetic order, or give one to a crystal that really has none."], "structure": {"origin_choice": 2, "cell": {"a": 4.45, "c": 7.487}, "sites": [["Na", "2c", 0.25, 0.25, 0.348], ["Mn", "2a", 0.75, 0.25, 0], ["Sb", "2c", 0.25, 0.25, 0.7798]], "relaxed_in": "r²SCAN", "starting_structure": "a calculated one from the Materials Project"}, "values": {"band_gap_eV": 1.31, "gap_type": "indirect", "valence_top_at": "Γ", "conduction_bottom_at": "M", "least_direct_gap_eV": 1.72, "least_direct_gap_at": "near k = (0, 0, 0.16)", "band_gap_with_spin_orbit_eV": 1.22}, "ground_state": {"method": "r²SCAN", "program": "dft", "energy_above_hull_meV_per_atom": 0, "band_gap_eV": 0.83, "band_gap_with_spin_orbit_eV": 0.74, "magnetic_order": "antiferromagnetic"}, "notes_on_the_results": {"notes": ["The gap with spin–orbit coupling is HSE06's, less the 0.09 eV that the coupling takes from the gap in r²SCAN on this structure."]}, "run_times": {"this_property": ["HSE06 single point with band energies (6 atoms, 75 k-points, bands at 5 k-points, spin-polarised): 50 s on 16 vCPUs (AMD EPYC).", "HSE06 single point (6 atoms, 75 k-points, spin-polarised): 43 s on 16 vCPUs (AMD EPYC).", "Together these used 25 vCPU-minutes."]}}